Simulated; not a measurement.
{"formula": "Sc5Zr", "space_group": "Amm2", "property": "electric field gradients and quadrupole couplings", "method": {"name": "r²SCAN", "program": "dft", "known_error": "In our tests on 74 crystals, none a known magnet or with a U, 83 quadrupole couplings lay typically 10% from the measured ones, but small ones can be far off, and in four salts with nearly degenerate d orbitals Fe's Mössbauer splittings were mostly 1.6 to 3 times too large."}, "notes": ["The gradients are for atoms at rest. Vzz is the tensor's principal value of largest size. A coupling is the size of eQVzz/h, for the isotope's tabulated quadrupole moment Q (Stone, IAEA, INDC(NDS)-0833, 2021). A site's number counts its element's sites in the structure's order.", "The remaining notes are on the crystal's structure and ground state.", "r²SCAN can give a metal moments that are too large, or that the real one lacks, and can choose the wrong order."], "caution": "Some of these results are doubtful; see the notes after them.", "structure": {"cell": {"a": 5.229, "b": 3.288, "c": 17.123}, "sites": [["Sc", "2a", 0, 0, 0], ["Sc", "2a", 0, 0, 0.331], ["Sc", "2a", 0, 0, 0.6631], ["Sc", "2b", 0.5, 0, 0.2189], ["Sc", "2b", 0.5, 0, 0.8896], ["Zr", "2b", 0.5, 0, 0.5527]], "relaxed_in": "r²SCAN", "starting_structure": "a calculated one from the Alexandria database"}, "values": {"sites": {"Sc1": {"Vzz_1e21_V_per_m2": 1.0, "asymmetry": 0.96, "Vzz_axis": "along c", "isotope": "45Sc", "quadrupole_coupling_size_MHz": 5.3, "highest_NQR_line_MHz": 1.02}, "Sc2": {"Vzz_1e21_V_per_m2": -0.5, "asymmetry": 0.07, "isotope": "45Sc", "quadrupole_coupling_size_MHz": 2.67, "highest_NQR_line_MHz": 0.572}, "Sc3": {"Vzz_1e21_V_per_m2": 0.94, "asymmetry": 0.58, "Vzz_axis": "along b (towards a neighbouring Sc)", "isotope": "45Sc", "quadrupole_coupling_size_MHz": 5.0, "highest_NQR_line_MHz": 1.03}, "Sc4": {"Vzz_1e21_V_per_m2": 2.11, "asymmetry": 0.02, "Vzz_axis": "along a", "isotope": "45Sc", "quadrupole_coupling_size_MHz": 11.2, "highest_NQR_line_MHz": 2.4}, "Sc5": {"Vzz_1e21_V_per_m2": 2.09, "asymmetry": 0.79, "Vzz_axis": "along a", "isotope": "45Sc", "quadrupole_coupling_size_MHz": 11.1, "highest_NQR_line_MHz": 2.23}, "Zr": {"Vzz_1e21_V_per_m2": 4.84, "asymmetry": 0.91, "isotope": "91Zr", "quadrupole_coupling_size_MHz": 20.6, "highest_NQR_line_MHz": 5.52}}}, "ground_state": {"method": "r²SCAN", "program": "dft", "energy_above_hull_meV_per_atom": 19, "magnetic_order": "ferrimagnetic", "kind_of_order_is_decided_in_this_method": false}, "notes_on_the_results": {"notes": ["At Zr, a coarser mesh of k-points may change the gradient by up to a quarter, or by 0.04 × 10²¹ V/m² where it is small.", "The gradients are those of the magnetic state, whose order, uneven filling of the orbitals or slight distortion can give a site a gradient or an asymmetry that the structure's symmetry forbids. Where it makes a site's atoms differ, the largest is given. Vzz runs from +0.90 to +1.00 at Sc1, from −0.50 to +0.20 at Sc2 and from +0.83 to +0.94 at Sc3. An NQR line leaves out the hyperfine field of that order, which would split it.", "Where the asymmetry is near 1, Vzz's sign and axis say little.", "The remaining notes are on the crystal's structure and ground state.", "Another structure of this formula, one from Alexandria in space group Cm, lies 10 meV per atom below the crystal.", "The magnetic order is undecided, since the lowest states are too close to rank with confidence."]}, "run_times": {"this_property": ["r²SCAN single point with electric field gradients, 2 runs (12 atoms, spin-polarised): 69 s (375 k-points) and 3.0 min (640 k-points) on 16 vCPUs (AMD EPYC)."]}}